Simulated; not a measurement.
{"formula": "CaLa2MgFe", "space_group": "P4/mmm", "property": "magnetic ordering temperature, exchange couplings and magnons", "method": {"name": "r²SCAN linear response, with a classical Monte Carlo", "program": "The DFT code and UppASD 6.0.2"}, "notes": ["The spins are turned slightly, with all the electrons free to relax, and the energy is mapped on E = −Σ J e·e over pairs of unit vectors, so a positive J favours parallel spins.", "The response is on a k-mesh of 343 points, with 112 empty bands and a smearing of 0.1 eV.", "The Curie–Weiss temperature is much rougher than an ordering temperature, and can have the wrong sign where couplings compete.", "A coupling's neighbours are the number of such pairs that an atom of its first site has, on average.", "The remaining notes are on the crystal's structure and ground state.", "r²SCAN puts the magnetic metals Cr, Fe and Co too low in energy beside many of their compounds, so one that has been made can seem unstable, most of all where that element is among its competing phases.", "r²SCAN can give a metal moments that are too large, or that the real one lacks, and can choose the wrong order."], "caution": "Some of these results are doubtful; see the notes after them.", "structure": {"cell": {"a": 5.373, "c": 5.401}, "sites": [["Ca", "1a", 0, 0, 0], ["La", "2e", 0, 0.5, 0.5], ["Mg", "1c", 0.5, 0.5, 0], ["Fe", "1d", 0.5, 0.5, 0.5]], "relaxed_in": "r²SCAN", "starting_structure": "a calculated one from the Alexandria database"}, "values": {"neel_temperature_K": 257, "mean_field_temperature_K": 326, "curie_weiss_temperature_K": 33, "model_keeps_the_order": true, "magnon_bandwidth_meV": 191, "fastest_magnon_speed_km_per_s": 87, "slowest_magnon_speed_km_per_s": 56, "mean_spins_with_what_they_induce_μB": {"Fe": 1.02}, "chief_couplings": [{"pair": "Fe–Fe", "distance_Å": 5.37, "neighbours": 4, "spins": "opposed", "J_meV": 1.0}, {"pair": "Fe–Fe", "distance_Å": 5.4, "neighbours": 2, "spins": "opposed", "J_meV": -19.9}, {"pair": "Fe–Fe", "distance_Å": 7.6, "neighbours": 4, "spins": "parallel", "J_meV": 3.6}, {"pair": "Fe–Fe", "distance_Å": 7.62, "neighbours": 8, "spins": "parallel", "J_meV": 3.8}, {"pair": "Fe–Fe", "distance_Å": 9.32, "neighbours": 8, "spins": "opposed", "J_meV": -0.36}, {"pair": "Fe–Fe", "distance_Å": 10.75, "neighbours": 4, "spins": "parallel", "J_meV": 1.0}]}, "ground_state": {"method": "r²SCAN", "program": "dft", "energy_above_hull_meV_per_atom": 224, "magnetic_order": "antiferromagnetic"}, "notes_on_the_results": {"notes": ["With all its spins parallel, the crystal lies 14 meV per spin above this order in r²SCAN, which is far less than in the model. So its spins don't follow the model, and none of these values can be relied on.", "In this calculation it is a metal.", "All of one atom's couplings add up to: Fe +84.3 meV. In such a sum each counts as positive where it favours this order. The model fades them out between 7 and 14 Å, and each sum is of the faded ones, though the chief couplings are given whole. In the model, parallel spins lie 38 meV per spin above this order, with the structure held.", "In the model this order is stable against every small turn, so no spiral, canting or other order lies lower.", "Moments this small change their size as they turn, which the model leaves out, so the temperatures may be wrong by a factor of two or more.", "The magnons are from linear spin-wave theory without anisotropy. The higher magnons would be broadened by the electrons' spin flips. The model holds these small moments at a fixed size, so its magnons may be far off.", "The remaining notes are on the crystal's structure and ground state.", "Against the structure on which the magnetic orders were first compared, the lowest one's relaxation strains the crystal by up to 2.0%."]}, "run_times": {"this_property": ["r²SCAN single point (10 atoms, 75 k-points, spin-polarised, light settings): 25 s on 4 vCPUs (Intel Xeon).", "r²SCAN single point with exchange couplings (10 atoms, 7×7×7 k-mesh, spin-polarised): 7.2 min on 16 vCPUs (AMD EPYC).", "UppASD, classical Heisenberg Monte Carlo temperature scan with the model's ground state and spin waves (2 spins and 80 couplings per cell, supercells of some thousands of spins): 37 s on 16 vCPUs (AMD EPYC).", "Together these used 2.1 vCPU-hours."]}}